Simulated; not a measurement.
{"reaction": "RuF6 + NH3 → RuF5(NH2) + HF", "what": "Exchange of F in ruthenium hexafluoride with NH3, in the gas", "ligands": {"NH2": "amido"}, "about": "Each species is calculated as one uncharged molecule in vacuum, in its lowest form found, whatever its form in a real solid, liquid or vapour. Molecules are chosen to fill series, and some have never been made.", "series": ["Exchange of F in MF6 with NH3, in the gas", "Exchange of F in RuF6 with a co-reactant, in the gas"], "method": {"program": "The DFT code, in Gaussian basis sets, with all electrons and scalar relativity (X2C).", "structures": "Shapes, conformers and spins were searched with the learned potential OrbMol-v2. The lowest few of each spin were then relaxed in PBE0-D3(BJ), which also gave the harmonic vibrations. That used x2c-TZVPPall on C and H, and the energies' basis on other atoms.", "energies": "Single points on those structures, each with a search for lower electronic states, in x2c-TZVPPall (quadruple zeta from K on) with added diffuse functions, and with no counterpoise correction. Open shells are unrestricted, and so is a singlet where that lowers it. Each species has the spin that is lowest in ωB97M-V, which is the main method. ωB97M(2) is a double hybrid. Its second-order term can fail badly for a partly filled d shell, above all in the first row.", "thermal_terms": "An ideal gas at 1 bar, of rigid rotors with PBE0-D3(BJ)'s unscaled harmonic vibrations. The entropy of modes under about 100 cm⁻¹ is damped by Grimme's formula. Only one conformer counts, so entropies and free energies of floppy molecules are rough. All the methods share these terms, and the spin–orbit shift.", "charges_and_bond_orders": "Intrinsic charges and spin populations come from the DFT code's own form of intrinsic atomic orbitals, and bond orders are Wiberg–Mayer indices in similar orbitals.", "spin_orbit_coupling": "Its shift is that of self-consistent two-component PBE0, in a triple-zeta basis with spin–orbit core potentials on heavy atoms. A light degenerate radical has its first-order lowering instead, and a free F, Cl or Br atom has its hydride's shift plus that lowering (an atom's from the DFT code's built-in PBE atom)."}, "check_against_measurements": "This reaction counts as unchecked, as the check had too few cases like it. On 30 measured exchange enthalpies (nearly all the mean, per ligand, of replacing all of a centre's halides, methyls or hydrides with HF or water), ωB97M-V is off by a mean of 5 kJ/mol (11%), and passes the marks that were set beforehand.", "check_of_the_search": "Of 139 random reactions that were searched again, with 2.5 times the effort and other random starts, 0 of 263 species and 2 of 32 saddles came out over 4 kJ/mol lower. The largest fall in a barrier was 41 kJ/mol (13%). The reaction enthalpies moved by a mean of 0.1 kJ/mol (0.04%). That leaves out 1 whose repeat hadn't ended.", "doubts": ["Some of these results are doubtful; see the notes after them."], "products_less_reactants": {"enthalpy_at_298_K_kJ_per_mol": {"ωB97M-V": -143.7, "PBE0-D3(BJ)": -131.9, "r²SCAN-D4": -87.1, "ωB97M(2)": -108.0}, "agreement": "The 4 values agree on its sign. They span 57 kJ/mol, or 39% of ωB97M-V's.", "no_value": {"CCSD(T)": "A species has opposed spins, which this run wasn't set up to hold."}, "its_parts_kJ_per_mol": {"ωB97M-V electronic energy": -141.6, "spin–orbit shift": 2.3, "PBE0-D3(BJ) zero-point energy": -4.8, "heating to 298 K": 0.3}, "PBE0-D3(BJ)_entropy_at_298_K_J_per_mol_K": 6, "ωB97M-V_Gibbs_energy_at_1_bar_kJ_per_mol": {"298 K": -146, "500 K": -147, "700 K": -150}, "D3(BJ)_dispersion's_part_of_PBE0's_value_kJ_per_mol": -3.0}, "barrier": {"path": "One step, in the reactant's spin, in which one molecule of the co-reactant binds to the centre, and passes a hydrogen to the leaving ligand's donor atom. No other mechanism was searched, and one may be faster. Any complex of the two reactants isn't calculated here. Where a Lewis acid meets a base such as NH3 or H2O, the barrier from their complex can be higher by 100 kJ/mol or more.", "search": "It's the lowest found in 16 tries with the learned potential OrbMol-v2, refined in PBE0-D3(BJ). It was followed downhill to both sides in PBE0-D3(BJ) too.", "check_against_measurements": "This kind of step is unchecked, as the check had no such case. A check on 9 measured activation energies (of β-hydride elimination from alkyls of B, Al and Ga, and of the decay of SiH4, Si2H6 and GeH4) missed its marks, as only 5 gave a saddle in PBE0. With ωB97M-V added for such saddles, 9 of the same cases give one, and ωB97M-V is off by a mean of 10 kJ/mol (6.3%), and most on Si2H6, whose saddle lies under its products. Its changes between like molecules are 83% off, and too few are clear for a verdict.", "notes": ["The saddle lies below the separate reactants, which first bind to each other."], "from_the_separate_reactants_to_the_saddle_without_tunnelling": {"enthalpy_at_298_K_kJ_per_mol": {"ωB97M-V": -34.3, "PBE0-D3(BJ)": -18.0}, "no_value": {"CCSD(T)": "A species has opposed spins, which this run wasn't set up to hold."}, "its_parts_kJ_per_mol": {"ωB97M-V electronic energy": -32.9, "spin–orbit shift": 2.2, "PBE0-D3(BJ) zero-point energy": -0.2, "heating to 298 K": -3.4}, "PBE0-D3(BJ)_entropy_at_298_K_J_per_mol_K": -117, "ωB97M-V_Gibbs_energy_at_1_bar_kJ_per_mol": {"298 K": 1, "500 K": 25, "700 K": 49}, "D3(BJ)_dispersion's_part_of_PBE0's_value_kJ_per_mol": -9.0}, "saddle_in_PBE0-D3(BJ)": {"imaginary_wavenumber_cm⁻¹": 185, "breaking": [{"bond": "N–H", "length_Å": 1.688, "order": 0.17}, {"bond": "Ru–F", "length_Å": 2.734, "order": 0.07}], "forming": [{"bond": "F–H", "length_Å": 0.943, "order": 0.62}, {"bond": "Ru–N", "length_Å": 2.63, "order": 0.15}], "moving_hydrogen's_intrinsic_charge_e": 0.45, "centre's_intrinsic_charge_e": 2.12, "atoms_Å": "Ru 0.000 0.000 0.000; F -0.843 -1.626 -0.090; F 1.597 -0.554 -0.594; F 0.428 1.771 0.173; F -1.862 0.632 1.899; F 0.538 -0.340 1.703; F -0.454 0.311 -1.790; N -2.413 0.862 -0.591; H -2.320 0.807 1.093; H -2.358 1.723 -1.134; H -2.870 0.155 -1.167"}}, "repeat_with_ωB97M-V's_structures": {"barrier": {"enthalpy_at_298_K_kJ_per_mol": {"ωB97M-V": -37.2, "PBE0-D3(BJ)": -18.5, "r²SCAN-D4": 17.8, "ωB97M(2)": 3.4}, "change_from_the_first_kJ_per_mol": {"ωB97M-V electronic energy": -0.6, "zero-point energy": -4.0}}}, "rates": {"method": "Transition-state theory for this one path, with no tunnelling or recrossing, for a free precursor molecule in 100 Pa of the co-reactant. It's capped where the step or its reverse would outrun the collisions of hard spheres 5 Å across. Where the two bind by over about 90 kJ/mol, most of the precursor can be held as their complex, and reacts more slowly than this. It's the forward rate alone, in the high-pressure limit, so a small molecule at a reactor's pressure can be far slower, and a surface far faster. The rates aren't checked against measurements, and an error of 10 kJ/mol changes one 8-fold at 300 °C. The methods share their entropies, whose error can be tenfold too, and isn't in the spread.", "200 °C": {"log10_of_the_rate_per_s": {"ωB97M-V": 7.0, "PBE0-D3(BJ)": 5.8, "r²SCAN-D4": 1.1, "ωB97M(2)": 2.9}, "spread_across_methods_in_powers_of_ten": 5.9, "at the cap that the reactants' meeting sets": ["ωB97M-V"]}, "300 °C": {"log10_of_the_rate_per_s": {"ωB97M-V": 6.9, "PBE0-D3(BJ)": 5.5, "r²SCAN-D4": 1.6, "ωB97M(2)": 3.1}, "spread_across_methods_in_powers_of_ten": 5.3, "at the cap that the reactants' meeting sets": ["ωB97M-V"]}, "400 °C": {"log10_of_the_rate_per_s": {"ωB97M-V": 6.6, "PBE0-D3(BJ)": 5.3, "r²SCAN-D4": 2.0, "ωB97M(2)": 3.2}, "spread_across_methods_in_powers_of_ten": 4.6, "in_ωB97M-V": {"set_by": "the saddle", "ΔH_kJ_per_mol": -31, "log10_of_the_prefactor_of_exp(−ΔH/RT)_per_s": 4.1}}}, "species": [{"species": "RuF6", "name": "ruthenium hexafluoride", "formula": "F6Ru", "spin": "triplet", "⟨S²⟩_in_ωB97M-V": 2.007, "spins_tried": ["singlet", "triplet"], "electronic_energies_of_other_low_spins_over_this_one_kJ_per_mol": {"broken-symmetry singlet (a mixture of spins, with ⟨S²⟩ = 1.00 in ωB97M-V)": {"ωB97M-V": 28.8, "PBE0-D3(BJ)": 29.0, "r²SCAN-D4": 30.2, "ωB97M(2)": 28.3}}, "starts_relaxed": {"by the learned potential": 34, "by DFT, until clearly higher": 11}, "in_PBE0-D3(BJ)": {"bonds_to_the_centre": [{"ligand": "F", "count": 6, "distances_Å": {"Ru–F": 1.808}, "bond_order": 0.74, "relaxed_force_constant_N_per_m": 181, "ligand's_intrinsic_charge_e": -0.38}], "angles_degrees": {"F–Ru–F": [89, 91, 180]}, "centre's_charge_e": {"intrinsic": 2.28, "Bader": 2.79}, "centre's_intrinsic_spin_population": 1.39, "dipole_moment_D": 0.0, "highest_filled_level_eV": -11.18, "orbital_gap_eV": 2.7, "zero_point_energy_kJ_per_mol": 35.0, "entropy_at_298_K_J_per_mol_K": 367, "strongest_harmonic_infrared_bands_[cm⁻¹,km/mol]": [[148, 6], [283, 19], [304, 29], [752, 730]], "atoms_Å": "Ru 0.000 0.000 0.000; F -1.218 -1.281 -0.383; F 1.194 -0.859 -1.053; F 1.218 1.280 0.383; F -1.194 0.859 1.053; F 0.563 -0.995 1.401; F -0.563 0.995 -1.401"}}, {"species": "NH3", "name": "ammonia", "formula": "H3N", "smiles": "N", "spin": "singlet"}, {"species": "RuF5(NH2)", "name": "amidopentafluororuthenium", "formula": "H2F5NRu", "spin": "triplet", "⟨S²⟩_in_ωB97M-V": 2.871, "spins_tried": ["singlet", "triplet"], "electronic_energies_of_other_low_spins_over_this_one_kJ_per_mol": {"broken-symmetry singlet (a mixture of spins, with ⟨S²⟩ = 1.71 in ωB97M-V)": {"ωB97M-V": 59.2, "PBE0-D3(BJ)": 54.6, "r²SCAN-D4": 46.5, "ωB97M(2)": 53.8}}, "starts_relaxed": {"by the learned potential": 50, "by DFT, until clearly higher": 3}, "in_PBE0-D3(BJ)": {"bonds_to_the_centre": [{"ligand": "F", "count": 4, "distances_Å": {"Ru–F": 1.844}, "bond_order": 0.67, "relaxed_force_constant_N_per_m": 403, "ligand's_intrinsic_charge_e": -0.48}, {"ligand": "F", "count": 1, "distances_Å": {"Ru–F": 1.816}, "bond_order": 0.71, "relaxed_force_constant_N_per_m": 463, "ligand's_intrinsic_charge_e": -0.43}, {"ligand": "NH2", "count": 1, "distances_Å": {"Ru–N": 2.0}, "bond_order": 0.61, "relaxed_force_constant_N_per_m": 144, "ligand's_intrinsic_charge_e": 0.26}], "angles_degrees": {"F–Ru–F": [90, 91, 95, 171, 179], "F–Ru–N": [85, 89, 90, 180]}, "centre's_charge_e": {"intrinsic": 2.1, "Bader": 2.52}, "centre's_intrinsic_spin_population": 2.11, "dipole_moment_D": 6.4, "highest_filled_level_eV": -9.73, "orbital_gap_eV": 3.66, "zero_point_energy_kJ_per_mol": 96.1, "entropy_at_298_K_J_per_mol_K": 392, "strongest_harmonic_infrared_bands_[cm⁻¹,km/mol]": [[665, 95], [713, 121], [740, 470], [3482, 81], [3612, 78]], "atoms_Å": "Ru 0.000 0.000 0.000; F -0.955 0.178 -1.567; F 1.112 -1.225 -0.818; F 1.018 1.439 -0.438; F -1.280 0.987 0.891; F 0.935 -0.206 1.576; N -1.124 -1.583 0.479; H -0.877 -2.534 0.210; H -1.991 -1.500 1.005"}}, {"species": "HF", "name": "hydrogen fluoride", "formula": "HF", "smiles": "F", "spin": "singlet"}], "notes_on_the_results": {"doubts": ["Without the double hybrid the functionals' values of the reaction energy still span 57 kJ/mol, and no CCSD(T) decides between them.", "Without the double hybrid the functionals' values of the barrier still span 59 kJ/mol, and no CCSD(T) decides between them.", "In ωB97M-V, RuF5(NH2) is a mixture of spins (⟨S²⟩ is 2.87, against 2.00 for a pure triplet), and its energy isn't corrected for that.", "In ωB97M-V, the saddle is a mixture of spins (⟨S²⟩ is 3.01, against 2.00 for a pure triplet), and its energy isn't corrected for that."]}, "run_times": ["search over shapes, conformers and spins, with the learned potential OrbMol-v2, 4 runs (2 to 9 atoms): 10 to 84 s each on 4 vCPUs (AMD EPYC).", "PBE0-D3(BJ) relaxations and vibrations, in the DFT code, 4 runs (2 to 9 atoms): 4 to 7,822 s each on 4 vCPUs (AMD EPYC).", "single points in four functionals, with PBE0's charges and bond orders, in the DFT code, 8 runs (2 to 9 atoms): 7 to 479 s each on 4 vCPUs (AMD EPYC, Intel Xeon).", "PBE0 single points without and with spin–orbit coupling, in the DFT code, 5 runs (2 to 11 atoms): 3 to 293 s each on 4 vCPUs (AMD EPYC).", "CCSD(T) in a triple-zeta basis, and MP2 in a quadruple-zeta one, in the DFT code, 3 runs (7 to 9 atoms): 1,443 to 6,517 s each on 16 vCPUs (AMD EPYC, Intel Xeon).", "CCSD(T) in a triple-zeta basis, and MP2 in a quadruple-zeta one, in the DFT code, 2 runs (2 to 4 atoms): 3 s each on 4 vCPUs (AMD EPYC).", "search for the saddle point, with the learned potential OrbMol-v2 (11 atoms): 152 s on 4 vCPUs (AMD EPYC).", "PBE0-D3(BJ) saddle search and vibrations, in the DFT code (11 atoms): 1,031 s on 8 vCPUs (AMD EPYC).", "single points in four functionals, with PBE0's charges and bond orders, in the DFT code, 2 runs (11 atoms): 149 to 226 s each on 8 vCPUs (AMD EPYC).", "CCSD(T) in a triple-zeta basis, and MP2 in a quadruple-zeta one, in the DFT code, in which at least one calculation stopped for want of memory (11 atoms): 747 s on 16 vCPUs (AMD EPYC).", "CCSD(T) in a triple-zeta basis, and MP2 in a quadruple-zeta one, in the DFT code (11 atoms): 6,256 s on 32 vCPUs (Intel Xeon).", "ωB97M-V saddle search, relaxations and vibrations, in the DFT code (11 atoms): 9,559 s on 8 vCPUs (Intel Xeon)."]}